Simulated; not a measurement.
{"series": "Capture at the (+1/0) level of Si_C in diamond, alone and with a neighbouring defect", "what_changes": "the neighbour", "about": "These values are gathered from the members' own records, and the series may have further members that aren't given here. A pair of members is compared in the methods that have both. The methods disagree on it if two put it in opposite orders, each by more than any stated margin, and it's otherwise too close to tell if one is within that margin. Signs are counted likewise. A percentage is null where the mean size is within the margin. Agreement between methods doesn't show that they're right.", "quantities": [{"quantity": "the level above the valence band, in eV", "methods_and_checks": ["DFT, in supercells of 120 to 224 sites, with the screened hybrid HSE06, r²SCAN with 1/ε∞ of exact exchange (DD-r²SCAN), the middle-range hybrid HISS and plain r²SCAN. Each has its own band edges and its own curves, along the line between the two charges' minima. A small v is a vacancy. HSE06's levels passed their lab check, missing 55 measured ones, mostly in Si, Ge and GaN, by 0.13 eV on average (10% of the gap), while HISS's and r²SCAN's failed it. HSE06's differences within a host missed by 0.14 eV, nearly their own mean size, its only three in oxides were about 0.4 eV too shallow, and no gate oxide or silicon nitride was checked."], "members": [{"member": "Si_C–v_C", "note": "It's outside the gap in r²SCAN.", "DD-r²SCAN": 0.14, "r²SCAN": -0.02}, {"member": "Si_C–H_i", "note": "Its own record has further notes.", "DD-r²SCAN": 1.91, "HISS": 2.21, "r²SCAN": 1.31}, {"member": "B_C–Si_C", "note": "It's outside the gap in r²SCAN.", "DD-r²SCAN": 0.37, "HISS": 0.46, "r²SCAN": -0.04}, {"member": "Si_C–C_i", "note": "Its own record has further notes.", "DD-r²SCAN": 0.95, "HISS": 1.14, "r²SCAN": 0.45}, {"member": "N_C–Si_C", "note": "Its own record has further notes.", "DD-r²SCAN": 3.38, "HISS": 3.73, "r²SCAN": 2.75}, {"member": "Mg_C–Si_C", "note": "Its own record has further notes. In Mg_C–Si_C(+1), Mg has left its site. In Mg_C–Si_C(0), Mg has left its site. It's outside the gap in r²SCAN.", "HISS": 0.35, "r²SCAN": -0.07}, {"member": "Al_C–Si_C", "note": "Its own record has further notes.", "DD-r²SCAN": 2.77, "HISS": 2.87, "r²SCAN": 2.17}, {"member": "Si_C–Si_C", "note": "Its own record has further notes.", "DD-r²SCAN": 0.48, "HISS": 0.57, "r²SCAN": 0.01}, {"member": "S_C–Si_C", "note": "Its own record has further notes.", "DD-r²SCAN": 3.59, "HISS": 3.89, "r²SCAN": 2.87}, {"member": "Ge_C–Si_C", "note": "Its own record has further notes.", "DD-r²SCAN": 0.57, "HISS": 0.66, "r²SCAN": 0.09}, {"member": "As_C–Si_C", "note": "0 is never the stable charge. Its own record has further notes.", "DD-r²SCAN": 4.98, "HISS": 5.52, "r²SCAN": 4.12}, {"member": "Si_C–Sn_C", "note": "Its own record has further notes.", "DD-r²SCAN": 1.56, "r²SCAN": 1.03}]}, {"quantity": "the mean of the two charges' relaxation energies, in eV", "methods_and_checks": ["DFT, in supercells of 120 to 224 sites, with the screened hybrid HSE06, r²SCAN with 1/ε∞ of exact exchange (DD-r²SCAN), the middle-range hybrid HISS and plain r²SCAN. Each has its own band edges and its own curves, along the line between the two charges' minima. A small v is a vacancy. These missed their lab check: 20 in HSE06, mostly in GaN, were too large by 0.17 eV on average (53% of their mean), as an offset and not a factor, though changes within a host were good to 28%."], "members": [{"member": "Si_C–v_C", "note": "r²SCAN's rests on an extended curve.", "DD-r²SCAN": 0.08, "r²SCAN": 0.03}, {"member": "Si_C–H_i", "note": "Its own record has further notes.", "DD-r²SCAN": 1.44, "HISS": 1.61, "r²SCAN": 1.28}, {"member": "B_C–Si_C", "DD-r²SCAN": 0.4, "HISS": 0.53, "r²SCAN": 0.26}, {"member": "Si_C–C_i", "note": "Its own record has further notes.", "DD-r²SCAN": 0.13, "HISS": 0.13, "r²SCAN": 0.12}, {"member": "N_C–Si_C", "note": "Its own record has further notes.", "DD-r²SCAN": 1.49, "HISS": 1.7, "r²SCAN": 1.27}, {"member": "Mg_C–Si_C", "note": "Its own record has further notes. In Mg_C–Si_C(+1), Mg has left its site. In Mg_C–Si_C(0), Mg has left its site. r²SCAN's rests on an extended curve.", "DD-r²SCAN": 0.25, "HISS": 0.39, "r²SCAN": 0.04}, {"member": "Al_C–Si_C", "note": "Its own record has further notes.", "DD-r²SCAN": 1.04, "HISS": 1.17, "r²SCAN": 0.94}, {"member": "Si_C–Si_C", "note": "Its own record has further notes. r²SCAN's rests on an extended curve.", "DD-r²SCAN": 0.39, "HISS": 0.45, "r²SCAN": 0.3}, {"member": "S_C–Si_C", "note": "Its own record has further notes.", "DD-r²SCAN": 0.52, "HISS": 0.57, "r²SCAN": 0.47}, {"member": "Ge_C–Si_C", "note": "Its own record has further notes.", "DD-r²SCAN": 0.38, "HISS": 0.42, "r²SCAN": 0.3}, {"member": "As_C–Si_C", "note": "0 is never the stable charge. Its own record has further notes. r²SCAN's rests on an extended curve.", "DD-r²SCAN": 0.29, "HISS": 0.3, "r²SCAN": 0.21}, {"member": "Si_C–Sn_C", "note": "Its own record has further notes.", "DD-r²SCAN": 0.49, "HISS": 0.5, "r²SCAN": 0.45}]}, {"quantity": "the classical barrier to capturing an electron, in eV, where the level is in the gap and the curves give one under 2.5", "methods_and_checks": ["DFT, in supercells of 120 to 224 sites, with the screened hybrid HSE06, r²SCAN with 1/ε∞ of exact exchange (DD-r²SCAN), the middle-range hybrid HISS and plain r²SCAN. Each has its own band edges and its own curves, along the line between the two charges' minima. A small v is a vacancy. These missed their lab check: half of 16 in HSE06 were 0.12 to 2.3 eV where the measured activation energy is under 0.09, so a high one doesn't show that the real capture is slow."], "members": [{"member": "Si_C–v_C", "note": "HSE06's is over 2.5."}, {"member": "Si_C–H_i", "note": "Its own record has further notes. HSE06's is not found, as the level stops moving. In HSE06 the carrier moves to other atoms on the way to the conduction band, and the curves follow it."}, {"member": "B_C–Si_C", "note": "HSE06's is over 2.5."}, {"member": "Si_C–C_i", "note": "Its own record has further notes. HSE06's is over 2.5."}, {"member": "N_C–Si_C", "note": "Its own record has further notes. HSE06's is not found, as the level stops moving. r²SCAN's rests on an extended curve.", "r²SCAN": 0.0}, {"member": "Mg_C–Si_C", "note": "Its own record has further notes. In Mg_C–Si_C(+1), Mg has left its site. In Mg_C–Si_C(0), Mg has left its site. HSE06's is over 2.5."}, {"member": "Al_C–Si_C", "note": "Its own record has further notes. HSE06's rests on an extended curve."}, {"member": "Si_C–Si_C", "note": "Its own record has further notes. HSE06's is over 2.5."}, {"member": "S_C–Si_C", "note": "Its own record has further notes. HSE06's is not found, as too few points count."}, {"member": "Ge_C–Si_C", "note": "Its own record has further notes. HSE06's is over 2.5."}, {"member": "As_C–Si_C", "note": "0 is never the stable charge. Its own record has further notes. HSE06's, DD-r²SCAN's, HISS's and r²SCAN's rest on an extended curve.", "HISS": 0.07, "r²SCAN": 0.01}, {"member": "Si_C–Sn_C", "note": "Its own record has further notes. HSE06's is over 2.5."}]}, {"quantity": "the classical barrier to capturing a hole, in eV, where the level is in the gap and the curves give one under 2.5", "methods_and_checks": ["DFT, in supercells of 120 to 224 sites, with the screened hybrid HSE06, r²SCAN with 1/ε∞ of exact exchange (DD-r²SCAN), the middle-range hybrid HISS and plain r²SCAN. Each has its own band edges and its own curves, along the line between the two charges' minima. A small v is a vacancy. These missed their lab check: half of 16 in HSE06 were 0.12 to 2.3 eV where the measured activation energy is under 0.09, so a high one doesn't show that the real capture is slow."], "members": [{"member": "Si_C–v_C", "note": "HSE06's and DD-r²SCAN's rest on an extended curve.", "DD-r²SCAN": 0.02}, {"member": "Si_C–H_i", "note": "Its own record has further notes. HSE06's is not found, as the level stops moving."}, {"member": "B_C–Si_C", "DD-r²SCAN": 0.0, "HISS": 0.0}, {"member": "Si_C–C_i", "note": "Its own record has further notes."}, {"member": "N_C–Si_C", "note": "Its own record has further notes. HSE06's is not found, as the level stops moving."}, {"member": "Mg_C–Si_C", "note": "Its own record has further notes. In Mg_C–Si_C(+1), Mg has left its site. In Mg_C–Si_C(0), Mg has left its site. HSE06's, DD-r²SCAN's and HISS's rest on an extended curve.", "DD-r²SCAN": 0.04, "HISS": 0.01}, {"member": "Al_C–Si_C", "note": "Its own record has further notes. HSE06's is over 2.5."}, {"member": "Si_C–Si_C", "note": "Its own record has further notes. HSE06's and DD-r²SCAN's rest on an extended curve.", "DD-r²SCAN": 0.01, "HISS": 0.02, "r²SCAN": 0.07}, {"member": "S_C–Si_C", "note": "Its own record has further notes. HSE06's is over 2.5."}, {"member": "Ge_C–Si_C", "note": "Its own record has further notes.", "DD-r²SCAN": 0.05, "HISS": 0.06, "r²SCAN": 0.03}, {"member": "As_C–Si_C", "note": "0 is never the stable charge. Its own record has further notes. HSE06's is over 2.5."}, {"member": "Si_C–Sn_C", "note": "Its own record has further notes. HSE06's rests on an extended curve."}]}]}